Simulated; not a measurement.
{"formula": "Ba2MgZn3Sn4", "space_group": "P-4m2", "property": "orbital make-up of the electronic states", "method": {"name": "r²SCAN, with Löwdin's projections of the states", "program": "our DFT code", "known_error": "In our tests on 61 crystals, our DFT code and VASP agreed within 0.05 eV on a centre and 1 point on a share nine times in ten, but another choice of orbitals often changes a share by 10 to 60% of itself, and typically moves a centre by 0.1 eV, or by 0.3 for an early metal's d and 0.7 for a metal's p."}, "notes": ["Our DFT code projects the states on free atoms' orbitals, made orthogonal by Löwdin's method, and our own script averages over energy, so counts and shares are approximate.", "A shell's centre is the mean energy of the middle 80% of its filled states, over all its element's atoms, and its marks are the means around their 10% and 90% points. Its count includes its share of the bonds, so a formally empty shell has one too.", "In our tests against measurement (in arXiv:1505.05245 and arXiv:2007.11150), r²SCAN put the d states of Zn and Cd 1.6 to 3.2 eV too high.", "Energies are from the Fermi level, and states are counted down to −17 eV. A shell may have gaps between its marks, so its centre is a mean and needn't be a level. Weight in a distant band can pull a mark far out, and the centre too.", "Densities of states are of both spins, and are converged to about 5%, except beside narrow peaks and in dips. Those at the Fermi level are averaged over about 0.1 eV, so beside a steep edge they take in its tail.", "The rest of the states lies in shells that aren't named, such as most elements' outer s, or in no orbital, as between the atoms. Most metals' empty p shells aren't projected on, so their neighbours' counts and shares take in part of that weight.", "The empty d shell of Ba is projected on for the shares, and not for the counts.", "The d shell of Ba is wide enough to take in part of the neighbours' states, so its weight at the Fermi level can be too high.", "These states are calculated without spin–orbit coupling, which would split Ba 5p and Sn 5p."], "structure": {"cell": {"a": 4.764, "c": 11.633}, "sites": [["Ba", "2g", 0, 0.5, 0.2521], ["Mg", "1a", 0, 0, 0], ["Zn", "1b", 0.5, 0.5, 0], ["Zn", "2g", 0, 0.5, 0.6326], ["Sn", "1c", 0.5, 0.5, 0.5], ["Sn", "1d", 0, 0, 0.5], ["Sn", "2g", 0, 0.5, 0.8632]], "relaxed_in": "r²SCAN", "starting_structure": "a calculated one from the Alexandria database"}, "values": {"filled_shells": {"Ba 5p": {"electrons_per_atom": 6.0, "centre_eV": -13.95, "lower_mark_eV": -14.0, "upper_mark_eV": -13.6}, "Zn 3d": {"electrons_per_atom": 10.0, "centre_eV": -7.63, "lower_mark_eV": -8.0, "upper_mark_eV": -7.3}, "Sn 5s": {"electrons_per_atom": 1.7, "centre_eV": -7.34, "lower_mark_eV": -9.3, "upper_mark_eV": -3.3}, "Sn 5p": {"electrons_per_atom": 3.8, "centre_eV": -2.39, "lower_mark_eV": -6.1, "upper_mark_eV": -0.7}}, "states_at_the_fermi_level_per_eV_per_atom": 0.23, "mean_states_per_eV_per_atom_in_ranges_from_the_fermi_level": {"−1.5 to 0 eV": 0.4, "−0.3 to 0 eV": 0.17, "0 to 0.3 eV": 0.19, "0 to 1.5 eV": 0.32}, "shares_at_the_fermi_level_percent": {"Sn 5p": 64, "Ba 5d": 16, "Sn 5s": 7, "Zn 3d": 1, "the rest": 12}, "states_at_the_fermi_level_per_eV_per_atom_of_its_element": {"Ba 5d": 0.18, "Zn 3d": 0.008, "Sn 5s": 0.04, "Sn 5p": 0.37}}, "ground_state": {"method": "r²SCAN", "program": "our DFT code", "energy_above_hull_meV_per_atom": 8, "magnetic_order": "none"}, "notes_on_the_results": {"notes": ["Within 1.5 eV of the Fermi level the density of states, per eV and atom and averaged over about 0.1 eV, is highest (0.64) at the lower end of that range. Within 1.5 eV of the Fermi level it is lowest (0.15) at −0.20 eV."]}, "run_times": {"this_property": ["Our DFT code, r²SCAN single point with density of states, 2 runs (10 atoms, 192 k-points, 1,176-point k-mesh for the density of states): 39 to 58 s each on 16 vCPUs.", "Of these, the runs added for the analysis of the shells (methods run: r²SCAN) used 15 vCPU-minutes.", "Of these, the runs added for the analysis of the Fermi level (methods run: r²SCAN) used 10 vCPU-minutes.", "A calculation may also rest on runs that weren't added for it."]}}